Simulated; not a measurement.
{"formula": "Ru2Rh4Pt3", "space_group": "C2/m", "property": "orbital make-up of the electronic states", "method": {"name": "r²SCAN, with Löwdin's projections of the states", "program": "our DFT code", "known_error": "In our tests on 61 crystals, our DFT code and VASP agreed within 0.05 eV on a centre and 1 point on a share nine times in ten, but another choice of orbitals often changes a share by 10 to 60% of itself, and typically moves a centre by 0.1 eV, or by 0.3 for an early metal's d and 0.7 for a metal's p."}, "notes": ["Our DFT code projects the states on free atoms' orbitals, made orthogonal by Löwdin's method, and our own script averages over energy, so counts and shares are approximate.", "A shell's centre is the mean energy of the middle 80% of its filled states, over all its element's atoms, and its marks are the means around their 10% and 90% points. Its count includes its share of the bonds, so a formally empty shell has one too.", "Energies are from the Fermi level, and states are counted down to −12 eV. A shell may have gaps between its marks, so its centre is a mean and needn't be a level. Weight in a distant band can pull a mark far out, and the centre too.", "Densities of states are of both spins, and are converged to about 5%, except beside narrow peaks and in dips. Those at the Fermi level are averaged over about 0.1 eV, so beside a steep edge they take in its tail.", "The rest of the states lies in shells that aren't named, such as most elements' outer s, or in no orbital, as between the atoms. Most metals' empty p shells aren't projected on, so their neighbours' counts and shares take in part of that weight.", "These states are calculated without spin–orbit coupling, which would split Pt 5d."], "structure": {"cell": {"a": 11.558, "b": 3.823, "c": 6.096, "beta": 108.51}, "sites": [["Ru", "4i", 0.3264, 0, 0.0005], ["Rh", "4i", 0.2199, 0, 0.3252], ["Rh", "4i", 0.4434, 0, 0.6747], ["Pt", "2a", 0, 0, 0], ["Pt", "4i", 0.1133, 0, 0.6675]], "relaxed_in": "r²SCAN", "starting_structure": "a calculated one from the Alexandria database"}, "values": {"filled_shells": {"Ru 4d": {"electrons_per_atom": 7.1, "centre_eV": -3.29, "lower_mark_eV": -6.1, "upper_mark_eV": -0.7}, "Rh 4d": {"electrons_per_atom": 8.2, "centre_eV": -3.03, "lower_mark_eV": -5.8, "upper_mark_eV": -0.7}, "Pt 5d": {"electrons_per_atom": 8.8, "centre_eV": -4.07, "lower_mark_eV": -6.2, "upper_mark_eV": -1.2}}, "states_at_the_fermi_level_per_eV_per_atom": 0.99, "mean_states_per_eV_per_atom_in_ranges_from_the_fermi_level": {"−1.5 to 0 eV": 1.11, "−0.3 to 0 eV": 0.95, "0 to 0.3 eV": 1.28, "0 to 1.5 eV": 1.03}, "shares_at_the_fermi_level_percent": {"Rh 4d": 46, "Ru 4d": 26, "Pt 5d": 23, "the rest": 5}, "states_at_the_fermi_level_per_eV_per_atom_of_its_element": {"Ru 4d": 1.16, "Rh 4d": 1.03, "Pt 5d": 0.69}}, "ground_state": {"method": "r²SCAN", "program": "our DFT code", "energy_above_hull_meV_per_atom": 14, "magnetic_order": "none"}, "notes_on_the_results": {"notes": ["Within 1.5 eV of the Fermi level the density of states, per eV and atom and averaged over about 0.1 eV, is highest (1.82) at +0.50 eV. Within 1.5 eV of the Fermi level it is lowest (0.28) at the upper end of that range."]}, "run_times": {"this_property": ["Our DFT code, r²SCAN single point with density of states (9 atoms, 600 k-points, 3,888-point k-mesh for the density of states): 57 s on 16 vCPUs (AMD EPYC)."]}}